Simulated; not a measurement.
{"formula": "Cs3SbCl7", "space_group": "P4/mbm", "property": "Mössbauer parameters", "of": {"nucleus": "121Sb"}, "method": {"name": "r²SCAN+rVV10", "program": "dft", "known_error": "In our tests its isomer shifts missed 16 measured ones by 0.5 mm/s on average, and its quadrupole couplings missed 83 measured ones of various elements, three of them Sb's, by 10% in the median."}, "notes": ["The parameters are for atoms at rest. Velocities are for the γ ray of 37.13 keV. The coupling is eQVzz, for the ground level's tabulated quadrupole moment Q of −543 mb (Stone, IAEA, INDC(NDS)-0833, 2021).", "The hyperfine field rests on the calculated magnetic order, leaves out its orbital and dipolar parts, and isn't given as a value. At Sb in Pd₂MnSb it was 15% too large (Phys. Rev. C 13, OSTI 7362589).", "The isomer shift is against InSb, from the density at the nucleus by a straight line that is fitted to the measured shifts of 16 sites. In our tests that line put InSb itself at +0.47 mm/s, and not at zero. How well it ranks similar crystals hasn't been tested.", "Spin–orbit coupling is left out, which can move the gradients at and beside Sb. In our tests it moved some heavy elements' by next to nothing, and Bi's in Bi₂Se₃ by over half.", "The gradients are those of the magnetic state, whose order, uneven filling of the orbitals or slight distortion can give a site a gradient or an asymmetry that the structure's symmetry forbids.", "The remaining notes are on the crystal's structure and ground state.", "r²SCAN+rVV10 can choose the wrong magnetic order, or give one to a crystal that really has none."], "caution": "The crystal's structure or ground state is in some doubt; see the notes after the results.", "values": {"sites": {"Sb": {"isomer_shift_mm_per_s": -4.21, "quadrupole_coupling_mm_per_s": 1.16, "Vzz_1e21_V_per_m2": -2.66, "asymmetry": 0.38, "Vzz_axis": "at right angles to c (towards a neighbouring Cl)", "contact_hyperfine_field_T": null}}}, "structure": {"cell": {"a": 10.089, "c": 7.3}, "sites": [["Cs", "2a", 0, 0, 0], ["Cs", "4h", 0.1764, 0.6764, 0.5], ["Sb", "2d", 0, 0.5, 0], ["Cl", "2b", 0, 0, 0.5], ["Cl", "4g", 0.1753, 0.6753, 0], ["Cl", "8k", 0.3776, 0.8776, 0.2479]], "relaxed_in": "r²SCAN+rVV10", "starting_structure": "a calculated one from the Alexandria database"}, "ground_state": {"method": "r²SCAN+rVV10", "program": "dft", "energy_above_hull_meV_per_atom": 45, "magnetic_order": "antiferromagnetic"}, "notes_on_the_results": {"notes": ["At Sb the calculation gives a contact hyperfine field of size 626.7 T.", "By Löwdin's projections, Sb's valence shell holds 1.65 s and 2.06 p electrons, of which the p orbital along the axis of Vzz holds 0.69 electrons, and the two across it 0.68 each on average. These counts move charge from anions to cations, so they compare only between sites with like neighbours, and to about 0.03 electron. In our tests an imbalance of under 0.2 electron followed the gradient poorly. In a few test crystals an s electron was worth about −19 mm/s of shift, and a p electron +1.", "The remaining notes are on the crystal's structure and ground state.", "In r²SCAN+rVV10, a gap as narrow as this crystal's is often half the real one, or less.", "By the formula's charges, its Sb has a partly filled s shell, so in the real crystal those ions may split into two valences, and have no moments. In our tests the lowest forms of BaBiO₃, SrBiO₃ and BiO₂ had two Bi sites and no moments."]}, "run_times": {"this_property": ["r²SCAN+rVV10 single point with electric field gradients (44 atoms, 36 k-points, spin-polarised): 2.0 min on 16 vCPUs (Intel Xeon).", "r²SCAN+rVV10 single point (44 atoms, 36 k-points, spin-polarised): 76 s on 16 vCPUs (Intel Xeon).", "Together these used 52 vCPU-minutes."]}}